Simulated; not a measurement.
{"formula": "InAlTeO6", "space_group": "P-31c", "property": "Seebeck coefficient against doping and temperature", "of": {"carriers": "holes"}, "method": {"name": "Boltzmann equation at a constant relaxation time, on HSE06's bands with spin–orbit coupling", "program": "The DFT code and BoltzTraP2 26.3.1", "known_error": "In our only tests with gaps over 1 eV in r²SCAN, on three oxides and TiCoSb, whose gaps reach 2.2 eV, it fell short of all 14 measured coefficients, typically by a third. Our tests had bands that were fitted to HSE06's levels at fewer k-points. Our checks add no k-points between the lines that a note describes, so a value can occasionally be off by several times what they show, above all where many bands cross near an edge, as in a supercell."}, "notes": ["Each mass is that of one parabolic band with as many holes and the same conductivity or Seebeck coefficient.", "The values without an axis are for grains of all orientations side by side.", "While one sign of carrier conducts, the coefficient depends on how the relaxation time changes with energy, and not on its length. The second set of values has scattering in proportion to the density of states, which in doped crystals missed measurements by more, nearly always falling short, and sometimes had the wrong sign.", "Doping only moves the Fermi level in the static crystal's bands, which is crude at 10²¹ per cm³. Phonon drag and polarons are left out, and whether the crystal can be so doped or so heated isn't calculated.", "The remaining notes are on the crystal's structure and ground state.", "The gap in r²SCAN is typically 20 to 30% too narrow, by our tests."], "caution": "Some of these results are doubtful; see the notes after them.", "structure": {"cell": {"a": 4.998, "c": 9.197}, "sites": [["In", "2b", 0, 0, 0], ["Al", "2c", "1/3", "2/3", 0.25], ["Te", "2d", "2/3", "1/3", 0.25], ["O", "12i", 0.0031, 0.3611, 0.1371]], "relaxed_in": "r²SCAN", "starting_structure": "a calculated one from the Alexandria database"}, "values": {"net_doping_per_cm3": [1e+18, 1e+19, 1e+20, 1e+21], "seebeck_coefficient_microvolt_per_K": {"300 K": [830, 632, 434, 238], "600 K": [896, 698, 499, 302], "900 K": [925, 727, 528, 330]}, "seebeck_coefficient_with_scattering_by_density_of_states_microvolt_per_K": {"300 K": [818, 619, 422, 231], "600 K": [911, 712, 514, 318], "900 K": [948, 750, 551, 353]}, "seebeck_coefficient_by_axis_microvolt_per_K": {"a": {"300 K": [834, 636, 438, 240], "600 K": [890, 691, 493, 294], "900 K": [922, 724, 525, 327]}, "c": {"300 K": [null, null, null, null], "600 K": [null, null, null, null], "900 K": [null, null, null, null]}}, "conductivity_over_relaxation_time_1e18_per_ohm_m_s": {"300 K": [0.0044, 0.044, 0.43, null], "600 K": [null, null, null, null], "900 K": [0.0033, 0.033, 0.33, 3.3]}, "conductivity_over_relaxation_time_by_axis_1e18_per_ohm_m_s": {"a": {"300 K": [0.0024, 0.024, 0.23, 2.3], "600 K": [0.0019, 0.019, 0.19, 1.9], "900 K": [0.0017, 0.017, 0.17, 1.7]}, "c": {"300 K": [null, null, null, null], "600 K": [null, null, null, null], "900 K": [null, null, null, null]}}, "fermi_level_below_the_valence_band_top_eV": {"300 K": [-0.2, -0.14, -0.08, -0.02], "600 K": [-0.44, -0.32, -0.2, -0.08], "900 K": [-0.69, -0.51, -0.34, -0.15]}, "conductivity_mass_in_electron_masses": {"300 K": [6.5, 6.5, 6.5, null], "600 K": [null, null, null, null], "900 K": [8.5, 8.5, 8.5, 8.6]}, "seebeck_mass_in_electron_masses": {"300 K": [14, 14, 14, 13], "600 K": [11, 11, 11, 11], "900 K": [9.4, 9.4, 9.4, 9.3]}, "highest_power_factor_over_relaxation_time_1e10_W_per_m_K2_s": {"300 K": null, "600 K": null, "900 K": 36}, "doping_at_that_power_factor_per_cm3": {"300 K": null, "600 K": null, "900 K": 1e+21}, "seebeck_coefficient_at_that_power_factor_microvolt_per_K": {"300 K": null, "600 K": null, "900 K": 330}, "gap_of_these_bands_eV": 3.94}, "ground_state": {"method": "r²SCAN", "program": "dft", "energy_above_hull_meV_per_atom": 12, "magnetic_order": "none"}, "notes_on_the_results": {"notes": ["The holes are so heavy that they may hop rather than move in bands, which the calculation assumes.", "HSE06's levels were calculated at every k-point. A rough fit to them, from r²SCAN's bands, served only to choose the first of those k-points.", "The bands have a gap of 3.94 eV, against a gap of 2.84 eV in r²SCAN with spin–orbit coupling.", "Within 0.3 eV of their top, the valence bands have maxima at M (one valley), at L (3 valleys, 0.06 eV lower), at a point near k = (0.43, −0.21, 0.19) (6 valleys, 0.07 eV lower), at a point near k = (0.67, −0.33, 0.35) (2 valleys, 0.11 eV lower) and further off at other points. Here k is in the reciprocal axes of the conventional cell. Valleys with a barrier of under 15 meV between them count as one. Where two bands cross, the interpolation can make the crossing look like a valley.", "The sums count the calculated bands' states within 1.2 eV of the band edges, with BoltzTraP2's limit on the Fermi function's argument (fd._FD_XMAX) set to 60. For the second set, our script finds the mean squared velocity at each energy in bins of 0.005 meV, on up to eight randomly shifted k-meshes.", "BoltzTraP2 interpolated the bands from 419 k-points that symmetry leaves distinct, and misses further points near the edges by about 1 meV. The crystal's lattice planes lie up to 9.2 Å apart, so each k-point near a band edge was put on a line of 16 across the zone, at right angles to those planes. As a check, the sums were repeated with lines of half as many, and with a Fourier series that is smoother from one line to the next, each time with other random shifts. That changes the given tables of Seebeck coefficients and conductivities by 5% or less, with a coefficient's size taken as at least 86 μV/K and at most 500. Any that it changes by over 5%, or doesn't give, is null, as is an axis's coefficient wherever its conductivity is. So is any mass or power factor that rests on one, or itself changes by over 10%, or whose best doping isn't settled.", "The highest power factor is sought among the dopings of 10¹⁷ to 10²¹ per cm³ that give the coefficient the carriers' own sign, and leave the Fermi level within 0.5 eV of the gap. At 900 K it is still rising at one of those limits."]}, "run_times": {"this_property": ["r²SCAN+SOC single point with band energies, 6 runs (18 atoms, 48 k-points): from 10 s (bands at 8 k-points) to 33 s (bands at 62 k-points) on 16 vCPUs, summing to 96 s.", "Gaussian-process model of a hybrid's correction to the bands, 3 runs: 2 s each on 4 vCPUs (AMD EPYC), summing to 6 s.", "HSE06+SOC single point with band energies, 3 runs (18 atoms, 32 k-points, light settings): from 93 s to 3.9 min (both of those: bands at 9 k-points) on 16 vCPUs, summing to 8.5 min.", "HSE06+SOC single point with band energies, 8 runs (18 atoms, 32 k-points, light settings): from 5.7 min (bands at 53 k-points) to 15 min (bands at 60 k-points) on 16 vCPUs (Intel Xeon), summing to 78 min.", "BoltzTraP2, band interpolation and Boltzmann transport, 3 runs (18 atoms, 14 bands): from 30 s to 35 s (both of those: 419 irreducible k-points) on 4 vCPUs (Intel Xeon), summing to 95 s.", "BoltzTraP2, band interpolation and search for valleys (18 atoms, 14 bands, 113 irreducible k-points): 2 s on 4 vCPUs (Intel Xeon).", "Together these used 24 vCPU-hours."]}}